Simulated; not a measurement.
{"formula": "RuOBr2", "space_group": "Immm", "property": "refractive index and optical absorption", "method": {"name": "r²SCAN+rVV10 by independent particles, moved to HSE06's gap, without excitons, local fields, phonons or spin–orbit coupling", "program": "dft", "known_error": "We have no test on magnets, and in our tests on 54 other crystals with direct gaps over 1.2 eV, it missed the refractive index measured below the gap by 3% on average."}, "notes": ["The onsets share the error of HSE06's gap. In our one test on a magnet of a 4d or 5d metal HSE06's gap was about 2 eV wider than the measured one, and in 44 magnetic insulators of 3d metals it missed by 0.7 eV on average.", "The remaining notes are on the crystal's structure and ground state.", "Without a U, the gap in r²SCAN+rVV10 of a compound with moments on an open d shell can be several times too narrow.", "r²SCAN+rVV10 can choose the wrong magnetic order, or give one to a crystal that really has none."], "caution": "Some of these results are doubtful; see the notes after them.", "values": {"refractive_index_at_long_wavelengths": 3.3, "electronic_permittivity": 11.8, "refractive_index_at_589_nm": 4.42, "refractive_index_at_589_nm_by_polarisation": {"along a": 7.21, "along b": 3.07, "along c": 2.99}, "birefringence_at_long_wavelengths": 2.098, "birefringence_at_589_nm": 4.216, "abbe_number": null, "onset_of_direct_absorption_at_1_per_μm_eV": 1.86, "onset_above_band_gap_eV": 0.13, "onset_of_direct_absorption_at_10_per_μm_eV": 1.94, "direct_absorption_at_589_nm_per_μm": 78, "efficiency_of_an_ideal_solar_cell_0.5_μm_thick_by_direct_absorption_percent": 23.7}, "structure": {"cell": {"a": 3.679, "b": 3.714, "c": 12.091}, "sites": [["Ru", "2a", 0, 0, 0], ["O", "2b", 0, 0.5, 0.5], ["Br", "4j", 0.5, 0, 0.3575]], "relaxed_in": "r²SCAN+rVV10", "starting_structure": "a calculated one from the Open Quantum Materials Database"}, "ground_state": {"method": "r²SCAN+rVV10", "program": "dft", "energy_above_hull_meV_per_atom": 0, "magnetic_order": "antiferromagnetic"}, "notes_on_the_results": {"notes": ["Every transition is moved up by 1.05 eV, which makes the least direct gap 1.85 eV, as in HSE06. The band gap in HSE06 is 1.74 eV, and without phonons nothing is absorbed between the two.", "The transition across r²SCAN+rVV10's least direct gap is weak: its Kane energy 2|p|²/m is 0.01 eV, as a mean over polarisations (0.01 along a, 0.02 along b and 0.00 along c). The first transition at that point whose mean Kane energy is 1 eV or more lies 0.10 eV higher. But absorption is strong just above that gap, so the transition across the least direct gap doesn't describe the edge.", "Some polarisation reaches 1 per μm at 1.85 eV, and at 1.97 eV all of them do, a spread of 0.12 eV. By axis, it is first reached at 1.85 eV along a, 1.97 eV along b and 1.90 eV along c.", "Up to 9 eV, the mean ε₂, smoothed by 0.1 eV, has peaks of 47 at 2.1 eV, 7.6 at 4.7 eV and 5.2 at 7.1 eV.", "Light of 589 nm lies above the direct gap, so the index there is the real part of a complex one, which we haven't tested and which can change fast with the wavelength. The mean index doesn't rise from 656 nm to 486, where it is 5.50 and 2.54, so it has no Abbe number.", "The mean indices, the absorption, its onsets and the efficiency are from n and k averaged over the three principal polarisations, whose permittivities are the eigenvalues of the complex tensor. The electronic permittivity is the mean of those eigenvalues in the static limit, and so needn't be the mean index squared. At 589 nm the three polarisations have indices of 2.99, 3.07 and 7.21, and coefficients 4πk/λ of 3.3, 1.3 and 230 per μm. Where the polarisations differ much, a real film or powder can be far from their mean, depending on its grains' size and orientation. Strong transitions at lower photon energies push at least one polarisation's ε₁ near or below zero there. Local fields and those transitions' lifetimes would move and weaken that resonance, so the values at this wavelength are only rough.", "Sunlight (AM1.5G) offers 21.5 mA/cm² above the band gap of 1.74 eV, of which a film 500 nm thick on a mirror, with no reflection at its front, absorbs 18.0 by direct transitions. With only the radiative loss of a perfect absorber with that gap, a film's efficiency would be 23.7%. That is as uncertain as the absorption near the edge.", "The shift exceeds the gap that it corrects, so the strength of the absorption near the edge is uncertain. Where that absorption is strong, the index is uncertain too, even at long wavelengths. In a magnet one shift for all transitions is crude, and those within an ion's own shell, which colour many such crystals, are missing. Local fields would lower the index and the absorption most for light polarised perpendicular to its layers. In our tests on four layered semiconductors, that index less the one within the layers was 0.2 to 0.6 too high, so a large birefringence may be half the real one, and a small one many times too small or of the wrong sign.", "The order of its spins splits polarisations that the given structure makes alike, so the spread of the onsets is unsure, and the birefringence may owe something to that order.", "The remaining notes are on the crystal's structure and ground state.", "The ground state leaves out spin–orbit coupling, which is strong on Ru, and can change or remove the moments, and with them the order and any gap."]}, "run_times": {"this_property": ["HSE06 single point with band energies (8 atoms, 60 k-points, bands at 8 k-points, spin-polarised): 14 s on 16 vCPUs (AMD EPYC).", "r²SCAN+rVV10 single point with independent-particle optics (8 atoms, 288 k-points, 79 bands, k·p interpolation between the k-points, spin-polarised): 23 s on 16 vCPUs (AMD EPYC).", "r²SCAN+rVV10 single point with independent-particle optics (8 atoms, 288 k-points, 1 k-point for the optics, 22 empty bands, spin-polarised): 34 s on 16 vCPUs (Intel Xeon).", "Together these used 19 vCPU-minutes."]}}